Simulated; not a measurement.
{"formula": "Na2S", "space_group": "Fm-3m", "property": "the elastic constants, and the bulk, shear and Young's moduli", "method": {"name": "small strains, starting from the crystal as relaxed in PBEsol", "program": "our DFT code", "run_in": "PBEsol", "as_run": ["Our DFT code strained the relaxed crystal, in PBEsol."], "in_general": "The cell is strained slightly along each independent direction, its atoms are relaxed, and the elastic constants are read from the stresses, in the ground state's own method and magnetic order. The moduli are Hill's means for a dense polycrystal at 0 K. They say how a perfect crystal gives at first, and nothing of when it yields or breaks. Our DFT code, VASP or ABINIT gives the forces and stresses, and our own scripts fit the constants to them. Outside our DFT code they also relax the atoms, and they correct VASP's stress for its cutoff."}, "notes": ["Our DFT code strained the relaxed crystal, in PBEsol."], "structure": {"cell": {"a": 6.504}, "sites": [["Na", "8c", 0.25, 0.25, 0.25], ["S", "4a", 0, 0, 0]], "relaxed_in": "PBEsol", "starting_structure": "a measured one from the Crystallography Open Database"}, "values": {"bulk_modulus_in_GPa": 29, "shear_modulus_in_GPa": 18, "Young's_modulus_in_GPa": 46}, "notes_on_the_results": {"notes": ["Elastic constants in GPa (atoms relaxed under strains of about 1%): C₁₁ = 55.4, C₁₂ = 16.4, C₄₄ = 17.7.", "A polycrystal, by Hill's mean: bulk modulus 29.4 GPa, shear modulus 18.4 GPa, Young's modulus 45.7 GPa, Poisson's ratio 0.24."]}, "run_times": {"this_calculation": ["Our DFT code, PBEsol relaxation in a fixed cell for the elastic constants, 2 runs (3 atoms, 7×7×7 k-mesh, 3 steps): 2 s each on 4 vCPUs (AMD EPYC)."]}}